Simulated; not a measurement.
{"film": "CuAl2", "face": "θ-CuAl₂(001)", "precursor": "[Cu(Me-amd)]2", "co_reactants": ["Al(C2H5)3"], "abbreviations": {"HMe-amd": "N,N'-dimethylacetamidine, C4H10N2", "Me-amd": "N,N'-dimethylacetamidinate, C4H9N2"}, "about": "A calculated cycle of thermal atomic layer deposition (ALD), in growth on one face of the film itself, so it says nothing of nucleation on another material. Its values are calculated, and use a measurement only where they say so. The precursor and the process may never have been tried, and volatility wasn't calculated. * marks an adsorbed species, (g) a gas and (s) a solid. Formulas show which atoms are joined, and no multiple bonds.", "caveat": "In rev-vdW-DF2's tests of this slab with Cl, CO and an adatom, a finer k-mesh than the energies' moved an energy of adsorption by up to 0.07 eV (5.8%), a wider cell (where the site was the same) by 0.02 eV (1.8%), and more held layers by 0.10 eV (8.0%), where the percentages are of those energies' mean size. The film is taken to be this form of the crystal, though it may grow in another, or be amorphous.", "series": ["Thermal ALD on θ-CuAl₂(001) with Al(C2H5)3, in which the metal's precursor changes", "Thermal ALD on θ-CuAl₂(001) from [Cu(Me-amd)]2, in which the co-reactant changes", "Thermal ALD from [Cu(Me-amd)]2 and Al(C2H5)3, in which the film or its face changes"], "conditions": "[Cu(Me-amd)]2 at 10 Pa for 2 s, then Al(C2H5)3 at 100 Pa for 10 s, each followed by 5 s in vacuum. Single Cu(Me-amd) units are in equilibrium with larger molecules, which are taken to land as such units with no barrier. Single Al(C2H5)3 units are in equilibrium with larger molecules, which are taken to land as such units with no barrier.", "method": {"slab": "The slab was cut from the crystal at rev-vdW-DF2's lattice (a = 6.044, c = 4.870 Å), and is 7.1 Å thick, with its lowest 55% of atoms held and Al outermost. In rev-vdW-DF2 it had the lowest surface energy of 29 endings of 9 low-index faces that aren't polar, each in its smallest cell, at chemical potentials midway between those of the film's equilibria with its two neighbouring solids.", "dft": "Plane-wave PAW DFT in our DFT code. Each adsorbed fragment and each step was calculated alone on a slab about 11 to 14 Å wide. Learned potentials proposed poses and paths, and rev-vdW-DF2 gave the structures and the adsorbates' harmonic vibrations. r²SCAN+rVV10, optB88-vdW and RPBE are single points on those. optB88-vdW is close kin to rev-vdW-DF2, so their agreement shows little. RPBE has no dispersion, and can leave a molecule unbound on those structures, which acts as a false barrier to its landing, so its kinetics means little for bulky precursors.", "network": "The steps were listed by rule: the loss of each ligand, the scissions of small fragments, chosen transfers of H and of ligands, and the ways to volatile products. A step outside that list may be faster. A metal complex or silane that any of our cycles doses is taken only in the pose in which it lands, even where a step makes it on the face. Some have a form that is lower by 0.2 to about 2 eV, so such a step can be far too slow. A larger ligand breaks down only by the one or two routes that a rough search with the learned potential PET-MAD found easiest, and takes H in one order. That choice matters: for one Ru precursor, adding other cycles' carbon fragments cut the growth 7 to 600 times, and the precursor's own deposition thousands of times. The co-reactant by itself runs on all this cycle's steps, which depend on the precursor's ligands, so its own deposit, and whether growth counts as self-limited, can differ greatly between cycles on one face.", "rates": "Harmonic transition-state theory, on the adsorbates' own modes less a saddle's lowest, with those under 50 cm⁻¹ raised to that, and ideal gases with their full entropy. There's no tunnelling, and equivalent paths count once. Diffusion and a molecule's landing in its adsorbed state are assumed to have no barrier. An atom joins or leaves a solid, with no barrier, as a bare adatom. On a flat face a lone one usually lies well above the solid, so the last ligand may leave more easily at a real step or island. A metal atom can also do so with one of the face's O, as at a kink, and in a further run with one halogen. Either can give etching, which may or may not be real. Where DFT's layers of a compound film's own elements, or of Al or Zn, gather into islands, atoms also pass straight between those and the solids, which can speed etching as well as growth, though a step's values are a lone adatom's. Other atoms first have to leave theirs.", "simulation": "Our own mean-field rate equations, with 15 sites a nm² and nothing fitted to measurements, ran from the clean face for up to 100 cycles. Residues can go on building up for thousands, so even a growth that isn't marked as still changing may later fall, or stop. By-products never return, one with a metal, Si or B but no C or H leaves no faster than its vapour pressure in that functional allows (where it isn't also a reactant, and the calculated solids and 100 Pa of O2 can make it up; RPBE's is often many powers of ten above the others', and can give false etching), and the face keeps its structure. In a cycle, residues stay on top and block the face, and a solid that their chemical potentials favour is only noted. The precursor was also run by itself, on the steps that all its cycles on this face share, and once more with its metal's carbides, nitrides, oxides and phosphides free to grow and one atomic layer of the film within reach. Any carbon of its own can also become graphite, with no barrier, in a third such run, and in no other. In those three its own O, and its N except on a nitride, are crowded as its other fragments are. No other solid has a surface of its own, so the model can miss the growth of an oxide that ends a real window. The cycles ended sooner only where they repeated exactly, or were very slow to integrate. Any others are marked as still changing if their deposit varied by over 5% plus 0.005 atoms a nm² in the last 30, unless they swing. A swing's mean can depend on the time steps. The metal and each calculated compound of the film's two elements can grow, with no barrier to nucleation or to mixing, though a bare metal atom reaches a compound only through its pure solid, and one atomic layer of the earlier film can react in each cycle, or in the whole of a reactant's run by itself. Many windows rest on that depth. Bare foreign adatoms that are under 1e-20 a site name no solid, unless the face also holds islands of them, or bare carbon chains.", "crowding": "A fragment's binding weakens as in DFT's layers of it, or of one with the same two or more atoms other than H, and steeply beyond the densest, which a small cell can make too sharp for a large ligand. Any other, and NH3, is raised by the layer's spreading pressure times its van der Waals footprint, and if it's volatile by at most its binding. Any attraction in DFT's layers is left out, unless single atoms gather into islands. A gas with a calculated vapour pressure counts as volatile above 1e-4 Pa, a sharp switch that can itself start or stop the growth. Only this cycle's own layers lend their curves, so another cycle on this face may crowd the same fragment differently. A molecule that may lie on top of the layer takes almost no room, so one that evaporates slowly can pile up past a layer. A metal complex's saddle is raised as its reactants are, and any other by the mean of its two sides. There are no hydrogen bonds between unlike species, so NH3 and H2O are hindered too much. In 5678 of our rev-vdW-DF2 calculations of a fragment or a saddle in a layer of another, made after this rule was chosen, the mean rise was 0.52 eV, and 0.80 eV by this rule, whose mean error was 0.50 eV (77% of the rises' mean size). 40% of those layers were of O, CO, Cl or F, and 75% on pure metals. A full layer can jam, since a step's products need their whole size in it, which can give a false lack of growth. Growth can be very sensitive to those sizes: making one residue 7% smaller cut one cycle's a hundredfold, and giving fragments that differ only in H their own sizes, in place of one, moved some onsets by over 200 K, in several functionals alike. The model also assumes that H crowds only H, that bare metal atoms crowd only each other, that a co-reactant's own O, N, halogen, Si, B, Al or Zn species crowd only each other (but for O beside a halide or oxide precursor), and that all the rest crowd each other. In DFT's layers those groups do crowd each other. The assumption stands in for a real layer's defects and for reactions on top of it, so the groups' amounts can add up to more than a real face holds. One further run has a single group. Where a layer was calculated in two cells, and its lone fragment binds more strongly in the wider one than in the narrower, that gain is left out, as is any smaller repulsion."}, "checks_against_measurements": ["This model missed our pass mark against published processes (70% of each outcome right, and temperatures within 50 K, better than guessing their median and 75% in order). So did an earlier version, whose cases guided its changes. It ran at its own doses, on flat faces, and is fitted to no case, but wasn't built blind to any. Growth counted, self-limited or not, at any temperature that the paper tried, unless one foreign solid stayed favoured. The figures are rev-vdW-DF2's. Its new cases are too few for a pass. Of 6 processes that grew the metal, it grew it in 3, but all of those are just old cases with one more dose. In 6 that grew an oxide or a nitride, it grew no metal, but nothing else either. For 7 precursors, its temperatures of decomposition were a mean 219 K from the published ones (42% of the absolute temperature; +162 K with its sign), or 120 K (23%; +40 K) if their carbon can become graphite, against 85 K for guessing their median. Many of the published ones are only upper bounds, and one is disputed. On the old cases, which are no test of the changes, it grew the metal in 19 of the 24 that did (RPBE in 4, and rev-vdW-DF2 in 2 if every adsorbate crowds every other), and wrongly in 3 of the 11 that didn't. It was off by 78 K (16%; +58 K) in 18 lowest reported temperatures of growth, against 47 K for guessing, and by 267 K (50%; +255 K) in 8 of decomposition, or 126 K (24%; +37 K) with graphite, against 86 K. Temperatures outside 50 to 650 °C count as those ends, and without graphite 9 of the 15 precursors didn't decompose below 650 °C. Most of the processes that grew the metal burn the ligands of Ru, Rh or Ir, and none confirms the model's growth from a chloride, or of a silicide or an aluminide.", "Against the tabulated enthalpies of 26 whole reactions of 12 precursors (halides, carbonyls and RuO₄), for each molecule of precursor, the mean absolute error was 1.57 eV (47% of the mean size) in rev-vdW-DF2, 1.59 (47%) in r²SCAN+rVV10, 1.94 (57%) in optB88-vdW and 1.76 (52%) in RPBE. Every one was too far uphill in every method, so the methods' spread doesn't show this error. VASP repeated three of them in all but RPBE, and was a further 0.05 to 0.36 eV uphill (2% to 13% of the error). In rev-vdW-DF2, 93 differences between them of over 0.3 eV (5.1 on average) were 15% off, and 95% had the right sign. So rev-vdW-DF2 missed our pass mark (0.5 eV and 15%). For 3 that burn two precursors' ligands, the mean absolute error was 5.53 eV (8.9% of the mean size) in rev-vdW-DF2, 4.46 (7.1%) in r²SCAN+rVV10, 5.67 (9.1%) in optB88-vdW and 4.88 (7.8%) in RPBE. So rev-vdW-DF2 missed our pass mark (the same).", "Against 15 barriers of small molecules on Ru, Rh, Ir and NiAl, derived from measurements (three are those of functionals that match molecular beams, one of them RPBE), the mean absolute error was 0.41 eV (46% of the mean size) in rev-vdW-DF2, 0.50 (55%) in r²SCAN+rVV10, 0.35 (39%) in optB88-vdW and 0.16 (18%) in RPBE. On average rev-vdW-DF2 put the 7 from the gas 0.56 eV (77%) too low, the 5 splittings on the surface 0.29 eV (31%) too low and the 3 recombinations 0.28 eV (22%) too high. In rev-vdW-DF2, 29 differences between them of over 0.2 eV (0.87 on average) were 58% off, and 86% had the right sign. So rev-vdW-DF2 missed our pass mark (0.2 eV and 25%, with differences under 50% off and 85% right in sign). RPBE met it. Trends between faces are barely tested. No measured case had a halogen, a precursor or a large ligand, or was on Mo or a silicide.", "Against 9 binding energies of H, O and small molecules on Ru, Rh and Ir, derived from measurements, the mean absolute error was 0.33 eV (29% of the mean size) in rev-vdW-DF2, 0.49 (43%) in r²SCAN+rVV10, 0.33 (29%) in optB88-vdW and 0.29 (25%) in RPBE. In rev-vdW-DF2, all of them were too strong. RPBE's error is mostly that of NH₃ and two alkanes, which it binds too weakly or not at all. In rev-vdW-DF2, 7 differences between them of over 0.2 eV (0.61 on average) were 25% off, and 100% had the right sign. So rev-vdW-DF2 missed our pass mark (0.2 eV and 25%, with differences under 50% off and 85% right in sign). Trends between faces are barely tested. No measured case had a halogen, a precursor or a large ligand, or was on Mo or a compound."], "this_network": {"fragments": 51, "steps": {"with a saddle": 79, "with no saddle on their lowest proposed path": 1, "with an estimated top": 1}, "layers": 15}, "how_steps_are_given": "Each functional's list is the reaction energy and the barrier (electronic, in eV), and log10 of the rate constant per second at 200, 300 and 400 °C. All are for the bare face, and count from reactants that lie apart, so crowding changes them. A rate is the constant times each reactant's coverage, and a landing's is for one site at its dose's pressure. The bonds and the prefactor are rev-vdW-DF2's, and the prefactor goes with the electronic barrier at 300 °C. The lists of fastest steps rank only scissions, chosen transfers and desorption, and not additions or most other reverse steps, which may be faster.", "cycle": {"simulation": "rev-vdW-DF2's at 400 °C", "outcome": "no growth of CuAl2, with solid AlN favoured; the co-reactant by itself, from the clean face, goes on depositing its own metal", "route": "A closed route for one unit of film, which doesn't run at any useful rate. It's pieced together from the commonest steps in any of that simulation's cycles, with a preference for taking up a co-reactant and for ordinary by-products.", "net": {"reaction": "2 Al(C2H5)3(g) + 1/2 [Cu(Me-amd)]2(g) → CuAl2(s) + CH3CHNCH3(g) + 6 C2H4(g) + HCN(g) + 7/2 H2(g)", "electronic energy, and free energy at 200, 300 and 400 °C with each gas at 1 bar, in eV": {"rev-vdW-DF2": [6.24, -0.62, -1.82, -3.01], "r²SCAN+rVV10": [6.93, 0.07, -1.13, -2.32], "optB88-vdW": [6.38, -0.48, -1.68, -2.87], "RPBE": [5.16, -1.7, -2.9, -4.1]}, "agreement": "The functionals agree on the sign at 300 °C, where they differ by up to 1.77 eV, or 94% of its mean size.", "by_other_methods": {"about": "Enthalpy at 298 K, partly from measurement. The gases and the solid's free atoms are in each method, in Gaussians, with rev-vdW-DF2's vibrations. The atoms condense by their elements' measured enthalpies of sublimation (CRC Handbook, 2000), and a compound forms from its elements in rev-vdW-DF2. It has no spin–orbit coupling, whose lowering of a heavy atom would put deposition further downhill. No rate or simulation uses it. Against the tabulated enthalpies of 12 reductions of gaseous halides and oxides by H₂, the mean absolute error was 0.46 eV (20% of the mean size) in ωB97M-V, 0.55 (23%) in ωB97M(2) and 0.35 (15%) in CCSD(T). So ωB97M-V missed our pass mark (0.5 eV and 15%). On the 26 reactions by which the slabs' methods were checked, the mean absolute error was 0.72 eV (21% of the mean size) in ωB97M-V, 0.85 (25%) in ωB97M(2) and 0.32 (9.4%) in CCSD(T). On the 3 that burn ligands, the mean absolute error was 1.68 eV (2.7% of the mean size) in ωB97M-V, 1.68 (2.7%) in ωB97M(2) and 0.32 (2.1%) in CCSD(T) (on the 1 that gave a value). No scored case had Rh or Ir.", "enthalpy_at_25_°C_eV": {"CCSD(T)": 5.39, "ωB97M-V": 5.67, "ωB97M(2)": 5.86}}}, "doses": [{"dose": "[Cu(Me-amd)]2", "sum": "2/7 CuAl2(s) + 1/2 [Cu(Me-amd)]2(g) → 1/7 Cu9Al4(s) + CH3CHNCH3(g) + HCN(g) + 1/2 H2(g)", "steps": [{"step": "[Cu(Me-amd)]2(g) → 2 Cu(Me-amd)*", "times": "1/2", "rev-vdW-DF2": [-4.31, 0.0, 3.7, 3.6, 3.6], "r²SCAN+rVV10": [-4.68, 0.0, 3.7, 3.6, 3.6], "optB88-vdW": [-4.41, 0.0, 3.7, 3.6, 3.6], "RPBE": [-2.91, 0.0, 3.7, 3.6, 3.6]}, {"step": "Cu(Me-amd)* → Cu* + Me-amd*", "rev-vdW-DF2": [-0.3, 0.27, 9.5, 10.0, 10.3], "r²SCAN+rVV10": [-0.39, 0.35, 8.6, 9.2, 9.7], "optB88-vdW": [-0.37, 0.21, 10.0, 10.4, 10.7], "RPBE": [-0.16, 0.42, 7.8, 8.6, 9.1], "bonds_at_the_saddle": "Cu–N 2.89 Å", "log10_prefactor": 12.3}, {"step": "Me-amd* → CH3CNCH3* + CH3N*", "rev-vdW-DF2": [-0.58, 0.47, 8.4, 9.1, 9.7], "r²SCAN+rVV10": [-0.67, 0.5, 8.1, 8.9, 9.4], "optB88-vdW": [-0.68, 0.36, 9.5, 10.1, 10.4], "RPBE": [-0.42, 0.72, 5.7, 6.9, 7.8], "bonds_at_the_saddle": "C–N 2.03 Å", "log10_prefactor": 13.2}, {"step": "CH3N* → CH2N* + H*", "rev-vdW-DF2": [0.79, 1.35, -0.3, 2.0, 3.6], "r²SCAN+rVV10": [0.89, 1.41, -1.0, 1.4, 3.1], "optB88-vdW": [0.72, 1.32, 0.0, 2.3, 3.8], "RPBE": [0.84, 1.39, -0.7, 1.6, 3.3], "bonds_at_the_saddle": "C–H 2.48 Å", "log10_prefactor": 13.8}, {"step": "CH2N* → HCN* + H*", "rev-vdW-DF2": [0.9, 1.29, 1.1, 3.3, 4.8], "r²SCAN+rVV10": [1.16, 1.4, -0.1, 2.3, 3.9], "optB88-vdW": [0.76, 1.21, 2.0, 4.0, 5.4], "RPBE": [0.92, 1.33, 0.7, 2.9, 4.5], "bonds_at_the_saddle": "C–H 1.96 Å", "log10_prefactor": 14.6}, {"step": "CH3CNCH3* + H* → CH3CHNCH3*", "rev-vdW-DF2": [-0.78, 0.35, 8.8, 9.5, 10.0], "r²SCAN+rVV10": [-0.98, 0.23, 10.1, 10.5, 10.9], "optB88-vdW": [-0.71, 0.4, 8.3, 9.1, 9.6], "RPBE": [-0.7, 0.33, 9.1, 9.7, 10.1], "bonds_at_the_saddle": "C–H 1.58 Å", "log10_prefactor": 12.6}, {"step": "CH3CHNCH3* → CH3CHNCH3(g)", "rev-vdW-DF2": [2.16, 2.16, -3.9, -0.1, 2.6], "r²SCAN+rVV10": [2.42, 2.42, -6.7, -2.3, 0.7], "optB88-vdW": [2.24, 2.24, -4.8, -0.8, 2.0], "RPBE": [1.15, 1.15, 6.8, 8.8, 10.2], "log10_prefactor": 18.9}, {"step": "HCN* → HCN(g)", "rev-vdW-DF2": [1.7, 1.7, -0.6, 2.5, 4.6], "r²SCAN+rVV10": [1.72, 1.72, -0.8, 2.4, 4.5], "optB88-vdW": [1.85, 1.85, -2.2, 1.2, 3.5], "RPBE": [1.1, 1.1, 5.8, 7.8, 9.2], "log10_prefactor": 17.5}, {"step": "2 H* → H2*", "times": "1/2", "rev-vdW-DF2": [0.13, 0.76, 5.3, 6.6, 7.6], "r²SCAN+rVV10": [0.1, 0.66, 6.5, 7.6, 8.4], "optB88-vdW": [0.22, 0.9, 3.9, 5.5, 6.6], "RPBE": [0.07, 0.81, 4.8, 6.2, 7.2], "bonds_at_the_saddle": "H–H 1.10 Å", "log10_prefactor": 13.3}, {"step": "H2* → H2(g)", "times": "1/2", "rev-vdW-DF2": [0.05, 0.05, 11.3, 11.2, 11.2], "r²SCAN+rVV10": [0.05, 0.05, 11.3, 11.3, 11.2], "optB88-vdW": [0.06, 0.06, 11.2, 11.1, 11.1], "RPBE": [-0.01, 0.0, 12.0, 11.8, 11.6], "log10_prefactor": 11.7}, {"step": "Cu* → Cu(s)", "reaction_energy_eV": {"rev-vdW-DF2": -0.4, "r²SCAN+rVV10": -0.4, "optB88-vdW": -0.36, "RPBE": -0.32}}, {"step": "9/14 CuAl2(s) → 1/14 Cu9Al4(s) + Al*", "times": "4/9", "reaction_energy_eV": {"rev-vdW-DF2": 0.19, "r²SCAN+rVV10": 0.25, "optB88-vdW": 0.14, "RPBE": 0.15}}, {"step": "3 Cu(s) + Al* → Cu3Al(s)", "times": "1/3", "reaction_energy_eV": {"rev-vdW-DF2": -0.82, "r²SCAN+rVV10": -0.97, "optB88-vdW": -0.73, "RPBE": -0.79}}, {"step": "3 Cu3Al(s) + Al* → Cu9Al4(s)", "times": "1/9", "reaction_energy_eV": {"rev-vdW-DF2": -0.55, "r²SCAN+rVV10": -0.71, "optB88-vdW": -0.48, "RPBE": -0.52}}]}, {"dose": "Al(C2H5)3", "sum": "1/7 Cu9Al4(s) + 2 Al(C2H5)3(g) → 9/7 CuAl2(s) + 6 C2H4(g) + 3 H2(g)", "steps": [{"step": "Al(C2H5)3(g) → Al(C2H5)3*", "times": "2", "rev-vdW-DF2": [-1.23, 0.0, 4.9, 4.8, 4.8], "r²SCAN+rVV10": [-1.34, 0.0, 4.9, 4.8, 4.8], "optB88-vdW": [-1.29, 0.0, 4.9, 4.8, 4.8], "RPBE": [-0.02, 0.0, -0.5, -0.4, -0.2]}, {"step": "Al(C2H5)3* → Al(C2H5)2* + C2H5*", "times": "2", "rev-vdW-DF2": [-0.16, 0.15, 9.9, 10.2, 10.4], "r²SCAN+rVV10": [-0.18, 0.05, 10.9, 11.1, 11.1], "optB88-vdW": [-0.1, 0.23, 9.1, 9.5, 9.8], "RPBE": [-0.29, 0.27, 8.6, 9.1, 9.5], "bonds_at_the_saddle": "Al–C 2.55 Å", "log10_prefactor": 11.5}, {"step": "Al(C2H5)2* → Al(C2H5)* + C2H5*", "times": "2", "rev-vdW-DF2": [-0.19, 0.08, 11.5, 11.7, 11.8], "r²SCAN+rVV10": [-0.1, 0.15, 10.9, 11.2, 11.4], "optB88-vdW": [-0.22, 0.06, 11.9, 12.0, 12.0], "RPBE": [-0.38, 0.04, 12.1, 12.2, 12.2], "bonds_at_the_saddle": "Al–C 2.77 Å", "log10_prefactor": 12.5}, {"step": "Al(C2H5)* → Al* + C2H5*", "times": "2", "rev-vdW-DF2": [-0.21, 0.32, 8.9, 9.4, 9.8], "r²SCAN+rVV10": [-0.08, 0.43, 7.7, 8.4, 9.0], "optB88-vdW": [-0.26, 0.31, 8.9, 9.4, 9.8], "RPBE": [-0.16, 0.45, 7.5, 8.2, 8.8], "bonds_at_the_saddle": "Al–C 2.39 Å", "log10_prefactor": 12.2}, {"step": "C2H5* → C2H4* + H*", "times": "6", "rev-vdW-DF2": [0.22, 1.27, 0.6, 2.7, 4.2], "r²SCAN+rVV10": [0.1, 1.38, -0.6, 1.8, 3.4], "optB88-vdW": [0.17, 1.26, 0.6, 2.8, 4.3], "RPBE": [0.35, 1.34, -0.2, 2.1, 3.7], "bonds_at_the_saddle": "C–H 1.98 Å", "log10_prefactor": 13.9}, {"step": "C2H4* → C2H4(g)", "times": "6", "rev-vdW-DF2": [1.19, 1.19, 4.5, 6.7, 8.1], "r²SCAN+rVV10": [1.44, 1.44, 1.8, 4.4, 6.2], "optB88-vdW": [1.24, 1.24, 4.0, 6.2, 7.7], "RPBE": [0.69, 0.69, 9.8, 11.0, 11.8], "log10_prefactor": 17.1}, {"step": "1/5 Cu9Al4(s) + Al* → 9/5 CuAl(s)", "times": "5/7", "reaction_energy_eV": {"rev-vdW-DF2": -0.31, "r²SCAN+rVV10": -0.42, "optB88-vdW": -0.28, "RPBE": -0.26}}, {"step": "CuAl(s) + Al* → CuAl2(s)", "times": "9/7", "reaction_energy_eV": {"rev-vdW-DF2": -0.12, "r²SCAN+rVV10": -0.16, "optB88-vdW": -0.06, "RPBE": -0.08}}, {"step": "2 H* → H2*", "times": "3", "values": "as above"}, {"step": "H2* → H2(g)", "times": "3", "values": "as above"}]}]}, "competing_reactions": {"fastest_steps_of_each_reactant_and_ligand": {"Cu(Me-amd)*": [{"step": "Cu(Me-amd)* → Cu* + Me-amd*", "values": "as above"}, {"step": "Cu(Me-amd)* → Cu(CH3NC(CH3)NCH2)* + H*", "rev-vdW-DF2": [0.19, 0.68, 5.5, 6.4, 7.1], "r²SCAN+rVV10": [0.27, 0.56, 6.8, 7.5, 8.0], "optB88-vdW": [0.12, 0.64, 6.0, 6.9, 7.5], "RPBE": [0.26, 1.3, -1.1, 1.0, 2.5], "bonds_at_the_saddle": "C–H 1.77 Å", "log10_prefactor": 12.4}, {"step": "Cu(Me-amd)* + H* → Cu* + HMe-amd*", "note": "Its top isn't a converged saddle, but is held where a learned potential's was.", "rev-vdW-DF2": [-0.16, 1.1, 0.4, 2.5, 3.9], "r²SCAN+rVV10": [-0.4, 0.97, 1.9, 3.6, 4.9], "optB88-vdW": [-0.16, 1.2, -0.6, 1.6, 3.2], "RPBE": [0.34, 1.34, -2.1, 0.3, 2.1], "log10_prefactor": 12.1}, {"step": "Cu(Me-amd)* → Cu(Me-amd)(g)", "rev-vdW-DF2": [4.42, 4.42, -26.7, -18.7, -13.2], "r²SCAN+rVV10": [4.83, 4.83, -31.0, -22.3, -16.2], "optB88-vdW": [4.48, 4.48, -27.3, -19.3, -13.6], "RPBE": [3.41, 3.41, -15.9, -9.8, -5.6], "log10_prefactor": 20.2}], "Al(C2H5)3*": [{"step": "Al(C2H5)3* → Al(C2H5)2* + C2H5*", "values": "as above"}, {"step": "Al(C2H5)3* → Al(C2H5)3(g)", "rev-vdW-DF2": [1.23, 1.23, 5.5, 7.7, 9.1], "r²SCAN+rVV10": [1.34, 1.34, 4.3, 6.7, 8.3], "optB88-vdW": [1.29, 1.29, 4.8, 7.1, 8.6], "RPBE": [0.02, 0.02, 13.0, 13.1, 13.1], "log10_prefactor": 18.4}], "Me-amd*": [{"step": "Me-amd* → CH3CNCH3* + CH3N*", "values": "as above"}, {"step": "Me-amd* → CH3NC(CH3)NCH2* + H*", "rev-vdW-DF2": [0.19, 1.07, 2.4, 4.0, 5.2], "r²SCAN+rVV10": [0.15, 1.11, 2.0, 3.7, 4.9], "optB88-vdW": [0.15, 1.05, 2.6, 4.2, 5.4], "RPBE": [0.39, 1.48, -2.0, 0.4, 2.1], "bonds_at_the_saddle": "C–H 1.75 Å", "log10_prefactor": 13.5}], "C2H5*": [{"step": "C2H5* → C2H4* + H*", "values": "as above"}, {"step": "C2H5* → CH3CH* + H*", "rev-vdW-DF2": [0.09, 1.47, -1.5, 1.0, 2.8], "r²SCAN+rVV10": [-0.01, 1.41, -0.8, 1.5, 3.2], "optB88-vdW": [0.05, 1.52, -2.0, 0.5, 2.4], "RPBE": [0.2, 1.64, -3.3, -0.5, 1.5], "bonds_at_the_saddle": "C–H 1.75 Å", "log10_prefactor": 13.9}, {"step": "C2H5* → CH2* + CH3*", "rev-vdW-DF2": [-0.41, 1.72, -4.3, -1.3, 0.9], "r²SCAN+rVV10": [-0.6, 1.64, -3.5, -0.6, 1.4], "optB88-vdW": [-0.46, 1.75, -4.6, -1.5, 0.7], "RPBE": [-0.37, 1.87, -6.0, -2.6, -0.3], "bonds_at_the_saddle": "C–C 2.18 Å", "log10_prefactor": 13.8}]}, "the_precursor_alone": {"about": "One dose and purge of the precursor on the clean face at 400 °C, in rev-vdW-DF2's simulation.", "gases_given_off_less_taken_up_per_nm2": {"H2(g)": 30, "HCN(g)": 18, "C2H2(g)": 17, "[Cu(Me-amd)]2(g)": -9.7, "CH3CHNCH3(g)": 8.1, "CH2NH(g)": 1.7, "CH3NC(CH3)NCH2(g)": 0.042}, "left_on_each_nm2": {"N*": 11, "Cu*": 2.0, "Al(Me-amd)*": 0.14}, "one_of_its_routes": "4/7 CuAl2(s) + [Cu(Me-amd)]2(g) → 2/7 Cu9Al4(s) + 2 CH3CHNCH3(g) + 2 HCN(g) + H2(g)", "steps": [{"step": "[Cu(Me-amd)]2(g) → 2 Cu(Me-amd)*", "values": "as above"}, {"step": "Cu(Me-amd)* → Cu* + Me-amd*", "times": "2", "values": "as above"}, {"step": "Me-amd* → CH3CNCH3* + CH3N*", "times": "2", "values": "as above"}, {"step": "CH3N* → CH2N* + H*", "times": "2", "values": "as above"}, {"step": "CH2N* → HCN* + H*", "times": "2", "values": "as above"}, {"step": "CH3CNCH3* + H* → CH3CHNCH3*", "times": "2", "values": "as above"}, {"step": "CH3CHNCH3* → CH3CHNCH3(g)", "times": "2", "values": "as above"}, {"step": "HCN* → HCN(g)", "times": "2", "values": "as above"}, {"step": "2 H* → H2*", "values": "as above"}, {"step": "H2* → H2(g)", "values": "as above"}, {"step": "Cu* → Cu(s)", "times": "2", "values": "as above"}, {"step": "9/14 CuAl2(s) → 1/14 Cu9Al4(s) + Al*", "times": "8/9", "values": "as above"}, {"step": "9/4 Cu(s) + Al* → 1/4 Cu9Al4(s)", "times": "8/9", "reaction_energy_eV": {"rev-vdW-DF2": -0.75, "r²SCAN+rVV10": -0.91, "optB88-vdW": -0.67, "RPBE": -0.72}}]}, "by_thermodynamics": {"about": "Each reactant's most favourable overall reaction by itself or with the film, whatever its rate, among the calculated solids and this network's gases, by rev-vdW-DF2's free energy at 300 °C.", "[Cu(Me-amd)]2": {"reaction": "50/3 CuAl2(s) + [Cu(Me-amd)]2(g) → 8/3 Al4C3(s) + 56/3 CuAl(s) + 4 AlN(s) + 9 H2(g)", "electronic energy, and free energy at 200, 300 and 400 °C with each gas at 1 bar, in eV": {"rev-vdW-DF2": [-14.93, -20.02, -20.63, -21.26], "r²SCAN+rVV10": [-17.41, -22.5, -23.11, -23.74], "optB88-vdW": [-17.39, -22.48, -23.1, -23.72], "RPBE": [-9.84, -14.93, -15.54, -16.17]}, "agreement": "The functionals agree on the sign at 300 °C, where they differ by up to 7.57 eV, or 37% of its mean size."}, "Al(C2H5)3": {"reaction": "7 CuAl2(s) + Al(C2H5)3(g) → 2 Al4C3(s) + 7 CuAl(s) + 15/2 H2(g)", "electronic energy, and free energy at 200, 300 and 400 °C with each gas at 1 bar, in eV": {"rev-vdW-DF2": [-0.59, -4.89, -5.46, -6.04], "r²SCAN+rVV10": [-1.11, -5.41, -5.98, -6.56], "optB88-vdW": [-1.54, -5.85, -6.41, -7.0], "RPBE": [1.91, -2.39, -2.96, -3.54]}, "agreement": "The functionals agree on the sign at 300 °C, where they differ by up to 3.45 eV, or 66% of its mean size."}}, "decomposition_in_the_gas": {"method": "Single points in Gaussian bases in our DFT code, on PBE0-D3(BJ) structures, for the single steps that a search with the learned potential OrbMol-v2 found likeliest. Saddles have transition-state theory's rates, and bonds that break without one a ceiling, from rejoining at every collision. The rates are for 10 Pa of the vapour in 100 Pa of N2, and are forward ones alone, so less is lost where the products rejoin. Surfaces, chains and routes of several steps aren't counted, and can be far faster. Against 5 measured rates of silanes' and aluminium alkyls' eliminations at high pressure, the rates were off by a mean factor of 18.1 in ωB97M-V, 19.8 in PBE0-D3(BJ) and 86.0 in r²SCAN-D4. As free-energy barriers, in ωB97M-V, 8 differences between them of over 0.2 eV (0.68 on average) were 29% off, and 100% had the right sign. So ωB97M-V missed our pass mark (tenfold, with differences under 50% off and 85% right in sign). No transition metal's rate was checked, nor the slowing at low pressure. These rates aren't in the simulation.", "[Cu(Me-amd)]2": {"fastest_at_400_°C": "Cu(Me-amd) → CuH + CH3NC(CH3)NCH2", "doubts": ["These are the rates of the route through single Cu(Me-amd) alone, and neither the vapour's rate nor a ceiling on it: at 300 °C it's mostly oligomers, which may decompose far faster by themselves."], "log10 of the calculated channels' forward rate per second at 200, 300 and 400 °C": {"ωB97M-V": [-14.0, -7.5, -3.3], "PBE0-D3(BJ)": [-16.1, -9.0, -4.3], "r²SCAN-D4": [-18.1, -10.8, -6.0], "ωB97M(2)": [-18.1, -10.6, -5.7], "CCSD(T)": [-17.8, -10.3, -5.5]}, "notes_on_the_results": {"doubts": ["The splitting of Cu2(Me-amd)2 isn't counted as decomposition. In ωB97M-V, under 0.1% of the formula units in 10 Pa are single Cu(Me-amd) at 100 °C, and under 0.1% at 400 °C. The total lacks their reactions with each other, and the oligomers' own channels."]}}, "Al(C2H5)3": {"fastest_at_400_°C": "Al(C2H5)3 → AlH(C2H5)2 + C2H4", "log10 of the calculated channels' forward rate per second at 200, 300 and 400 °C": {"ωB97M-V": [-1.5, 1.0, 2.8], "PBE0-D3(BJ)": [-0.8, 1.6, 3.3], "r²SCAN-D4": [0.5, 2.6, 4.2], "ωB97M(2)": [-2.0, 0.6, 2.4], "CCSD(T)": [-1.8, 0.8, 2.6]}}}}, "simulated_growth": {"about": "Simulated every 25 °C. Growth is the metal's atoms a nm² in the last cycle, and counts from 0.15. It's unlimited, as in chemical vapour deposition, if it's over 30 or if a dose of the precursor by itself still deposits over a quarter as much after 200 to 1,900 s of it, on the shared steps, which lack any traps or routes that this cycle's add. That deposit may then still be changing, by tenfold or more. What one reactant deposits otherwise is named at about that share, and etching is a net loss of the metal. Such rates assume an endless supply of gas. Self-limited growth needn't be saturated, since the cycle may clear the residues that stop a reactant by itself. A window is where growth is self-limited, the metal's share of the deposit is within 9 at.% of the film's, the precursor doesn't go on depositing with its residues, and no foreign solid is named. One is named only if it's favoured at the end of every dose (in unlimited growth, of the precursor's), among the elements and the incomplete set of compounds, nearly all binary, that were calculated. The face also has to hold over one atom a nm² of each of its foreign elements, even if only in whole ligands, so a solid may be favoured within a window too. Of several, the one that gains most for each of its atoms is named, though another may be more stable. Where the cycles swing, and no solid passes that test in all of them, one that passes it in over half of them is named. Here the precursor by itself gets up to 2,900 s, which end in up to 600 doses of 2 s. All four functionals put every checked deposition from a halide, a carbonyl or RuO4 too far uphill, by about half of its enthalpy's mean size, so a lack of growth, or etching, may be false even where they agree.", "doubt": "Any metal from the precursor by itself grows at this compound face's rates, though it would soon cover the face, so such growth may be false. As the precursor lands, a ligand already lets go of much of its hold on the metal, so its binding includes that, and its first barriers aren't those of the whole molecule. Whether a search finds such a form is partly chance, and can make similar precursors' binding differ by over 2 eV. The precursor's carbon has no sink in the model's main runs, so any that stays shuts the face, and limits the growth by assumption. A lack of deposition by the precursor alone, or a window's upper end, is therefore no sign that it's stable. In the other limit, if its carbon can also become graphite with no barrier, which may be too easy, the precursor alone first goes on depositing at 625 °C in rev-vdW-DF2. Only bare C atoms and chains become graphite, so any other fragments can jam the face, and delay that by over 100 K. Near or below the simulated amounts of Cu* and N*, DFT's layers rebuild the face or react, so their saturation is unsure, and a real face may go on reacting.", "rev-vdW-DF2": {"outcomes": {"50 to 100 °C": "no growth of CuAl2, with solid AlN favoured", "125 to 200 °C": "no growth of CuAl2, with solid C favoured", "225 to 250 °C": "no growth of CuAl2, with solid C favoured; the co-reactant by itself, from the clean face, goes on depositing its own metal", "275 to 500 °C": "no growth of CuAl2, with solid AlN favoured; the co-reactant by itself, from the clean face, goes on depositing its own metal", "525 °C": "growth, with solid AlN favoured; the co-reactant by itself, from the clean face, goes on depositing its own metal", "550 to 575 °C": "growth, off the film's composition, with solid AlN favoured; the co-reactant by itself, from the clean face, goes on depositing its own metal", "600 °C": "growth, with solid AlN favoured; the co-reactant by itself, from the clean face, goes on depositing its own metal", "625 °C": "the cycles deposit an excess of the co-reactant's metal, off the film's composition, with solid AlN favoured; the co-reactant by itself, from the clean face, goes on depositing its own metal", "650 °C": "unlimited growth, off the film's composition, with solid C favoured; the co-reactant by itself, from the clean face, goes on depositing its own metal"}, "°C": [100, 150, 200, 250, 300, 350, 400], "Cu in a cycle": [0, 0, 0, 0.057, 0, 0, 0], "Al in a cycle": [0, 0, 0, 0, 0, 0, 0.013], "Cu from the precursor alone, with no sink for its carbon": [0, 0, 0, 0.0062, 0, 0, 0], "Cu from the precursor alone, if its residues can form solids, and its carbon graphite, with no barrier": [0, 0, 0, 0.0062, 0, 0, 0], "atoms from Al(C2H5)3 alone, in one dose after a long exposure of the clean face": [0.046, 0.023, 0.03, 1.9, 12, 71, 420], "still_changing_in_the_last_cycle": "125, 250 to 275 and 450 to 500 °C", "earlier_cycles_that_did_grow_where_the_last_doesn't,_if_ten_or_more": {"275 °C": 34, "300 °C": 26, "325 °C": 12, "375 °C": 14}, "C left in broken ligands by its first dose": [11, 10, 8.6, 5.1, 4.6, 1.7, 0.026], "at_400_°C_where_the_cycles_give_no_growth": {"left_on_each_nm2": {"N*": 11, "Al*": 0.66, "Cu*": 0.2}, "most_limiting_step": "C2H5* → C2H4* + H*, in the dose and purge of Al(C2H5)3. Its barrier on the bare face is 1.27 eV. Made ten times faster both ways, it raises the growth a few cycles later from 0.0032 to 0.071, the most of 20 tried that pile up no residue. Over the last 20 of 200 more cycles the mean growth is 0.024 with that haste, and 0.0027 without."}}, "r²SCAN+rVV10": {"outcomes": {"50 to 150 °C": "no growth of CuAl2, with solid AlN favoured", "175 to 300 °C": "no growth of CuAl2, with solid C favoured", "325 to 550 °C": "no growth of CuAl2, with solid AlN favoured; the co-reactant by itself, from the clean face, goes on depositing its own metal", "575 to 650 °C": "growth, with solid AlN favoured; the co-reactant by itself, from the clean face, goes on depositing its own metal"}, "°C": [100, 150, 200, 250, 300, 350, 400], "Cu in a cycle": [0, 0.0064, 0, 0.0058, 0.039, 0, 0], "Al in a cycle": [0, 0, 0, 0, 0.013, 0, 0], "Cu from the precursor alone, with no sink for its carbon": [0, 0, 0, 0, 0, 0, 0], "Cu from the precursor alone, if its residues can form solids, and its carbon graphite, with no barrier": [0, 0, 0, 0, 0, 0, 0], "atoms from Al(C2H5)3 alone, in one dose after a long exposure of the clean face": [0, 0, 0, 0.022, 0.13, 2.1, 18], "still_changing_in_the_last_cycle": "200, 325 and 550 to 575 °C", "earlier_cycles_that_did_grow_where_the_last_doesn't,_if_ten_or_more": {"325 °C": 27, "350 °C": 27, "375 °C": 12}, "C left in broken ligands by its first dose": [12, 12, 9.2, 7.3, 5.0, 4.7, 2.4], "at_400_°C_where_the_cycles_give_no_growth": {"left_on_each_nm2": {"N*": 11, "Cu*": 0.23}, "most_limiting_step": "None was confirmed. Making C2H5* → C2H4* + H* ten times faster both ways raises the growth a few cycles later from 0.0013 to 0.0059, the most of 14 tried that pile up no residue, but that gain fades. Over the last 20 of 200 more cycles the mean growth is 0.00013 with that haste, and 0.00018 without. No other step was followed so long."}}, "optB88-vdW": {"outcomes": {"50 to 100 °C": "no growth of CuAl2, with solid AlN favoured", "125 to 150 °C": "no growth of CuAl2, with solid AlN favoured; the co-reactant by itself, from the clean face, goes on depositing its own metal", "175 to 225 °C": "no growth of CuAl2, with solid C favoured", "250 °C": "no growth of CuAl2, with solid C favoured; the co-reactant by itself, from the clean face, goes on depositing its own metal", "275 to 500 °C": "no growth of CuAl2, with solid AlN favoured; the co-reactant by itself, from the clean face, goes on depositing its own metal", "525 to 550 °C": "growth, with solid AlN favoured; the co-reactant by itself, from the clean face, goes on depositing its own metal", "575 °C": "growth, off the film's composition, with solid AlN favoured; the co-reactant by itself, from the clean face, goes on depositing its own metal", "600 °C": "unlimited growth, off the film's composition, with solid C favoured; the co-reactant by itself, from the clean face, goes on depositing its own metal", "625 °C": "growth, off the film's composition, with solid AlN favoured; a dose converts or removes nearly all of the main solid within reach, so the amounts may depend on that assumed depth; the co-reactant by itself, from the clean face, goes on depositing its own metal", "650 °C": "the cycles deposit an excess of the co-reactant's metal, off the film's composition, with solid AlN favoured; the co-reactant by itself, from the clean face, goes on depositing its own metal"}, "°C": [100, 150, 200, 250, 300, 350, 400], "Cu in a cycle": [0, 0, 0, 0.064, 0, 0.0053, 0.011], "Al in a cycle": [0, 0, 0, 0.0052, 0, 0, 0.019], "Cu from the precursor alone, with no sink for its carbon": [0, 0.013, 0, 0.0067, 0, 0, 0], "Cu from the precursor alone, if its residues can form solids, and its carbon graphite, with no barrier": [0, 0.013, 0, 0.0067, 0, 0, 0], "atoms from Al(C2H5)3 alone, in one dose after a long exposure of the clean face": [0.062, 0.29, 0.028, 4.0, 22, 77, 410], "still_changing_in_the_last_cycle": "225, 275 to 300 and 425 to 500 °C", "earlier_cycles_that_did_grow_where_the_last_doesn't,_if_ten_or_more": {"275 °C": 38, "300 °C": 23, "325 °C": 11}, "where_the_layer_swings_from_cycle_to_cycle_so_that_the_last_ones'_mean_is_given": "600 to 625 °C", "C left in broken ligands by its first dose": [10, 11, 8.6, 5.0, 4.5, 1.7, 0.041], "at_400_°C_where_the_cycles_give_no_growth": {"left_on_each_nm2": {"N*": 11, "Al*": 0.74, "Cu*": 0.4}, "most_limiting_step": "C2H5* → C2H4* + H*, in the dose and purge of Al(C2H5)3. Its barrier on the bare face is 1.26 eV. Made ten times faster both ways, it raises the growth a few cycles later from 0.011 to 0.11, the most of 19 tried that pile up no residue. Over the last 20 of 200 more cycles the mean growth is 0.033 with that haste, and 0.0051 without."}}, "RPBE": {"outcomes": {"50 to 100 °C": "no growth of CuAl2, with solid AlN favoured", "125 to 300 °C": "no growth of CuAl2, with solid C favoured", "325 to 350 °C": "no growth of CuAl2, with solid AlN favoured", "375 °C": "no growth of CuAl2, with solid C favoured", "400 to 650 °C": "no growth of CuAl2, with solid AlN favoured"}, "°C": [100, 150, 200, 250, 300, 350, 400], "Cu in a cycle": [0, 0, 0, 0, 0.011, 0.0079, 0], "Al in a cycle": [0, 0, 0, 0, 0, -0.0058, 0], "Cu from the precursor alone, with no sink for its carbon": [0, 0, 0, 0, 0, 0, 0], "Cu from the precursor alone, if its residues can form solids, and its carbon graphite, with no barrier": [0, 0, 0, 0, 0, 0, 0], "still_changing_in_the_last_cycle": "325 to 350 °C", "earlier_cycles_that_did_grow_where_the_last_doesn't,_if_ten_or_more": {"400 °C": 13}, "C left in broken ligands by its first dose": [11, 10, 6.0, 5.0, 4.8, 3.8, 2.7], "at_400_°C_where_the_cycles_give_no_growth": {"left_on_each_nm2": {"N*": 11, "Cu*": 1.1, "Al*": 0.96, "Al(Me-amd)*": 0.2}, "most_limiting_step": "The face is still slowly filling with C and N, of which the doses remove less than they bring."}}, "rev-vdW-DF2, if every adsorbate crowds every other": {"50 to 125 °C": "no growth of CuAl2, with solid AlN favoured", "150 to 200 °C": "no growth of CuAl2, with solid C favoured", "225 to 250 °C": "no growth of CuAl2, with solid AlN favoured", "275 to 650 °C": "no growth of CuAl2, with solid AlN favoured; the co-reactant by itself, from the clean face, goes on depositing its own metal"}}, "one_simulated_cycle": {"about": "Cycle 100 of rev-vdW-DF2's simulation at 400 °C, on each nm². Only the largest amounts are given.", "doses": [{"dose": "[Cu(Me-amd)]2", "gases_given_off_less_taken_up": {}, "left_after_its_purge": {"N*": 11, "Al*": 0.66, "Cu*": 0.2}, "change_in_solids": {}}, {"dose": "Al(C2H5)3", "gases_given_off_less_taken_up": {"C2H4(g)": 0.043, "H2(g)": 0.023, "Al(C2H5)3(g)": -0.017}, "left_after_its_purge": {"N*": 11, "Al*": 0.66, "Cu*": 0.2}, "change_in_solids": {"CuAl(s)": 0.026}}]}, "simulated_window_up_to_400_°C": {"rev-vdW-DF2": "none", "r²SCAN+rVV10": "none", "optB88-vdW": "none", "RPBE": "none", "agreement": "No functional has one.", "rev-vdW-DF2, if every adsorbate crowds every other": "none"}}